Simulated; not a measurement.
{"material": "amorphous SiO₂/largely crystalline HfO₂ with an oxide layer of 75% Ti and 25% Mg", "family": "dipole layers between amorphous silica and largely crystalline hafnia", "design": {"dopant": "Mg", "codopant": "Ti", "share": 75}, "added_cations_1e14_per_cm2": {"Mg": 1.81, "Ti": 5.44}, "method": "Learned potentials made this structure. NEP89 quenched the two films, and PET-MAD relaxed them, and then, with every mass set to 25 u, melted the middle of the stack at 5000 K, held it at 3200 K for 4.5 ps, cooled it to 1400 K in 9 ps and then to 100 K, and relaxed it. r²SCAN at 500 eV (PAW, Γ point, dipole correction) then relaxed it for up to 12 steps, towards 0.12 eV/Å. Atoms tagged 0 stayed where the potentials put them, and those tagged 2 moved as one body. The undoped stacks' and crystalline oxides' values were calculated beforehand in the DFT code, with the same PAW files. A threshold shift is the vacuum step of a blank, which is the same stack with a layer of HfO₂, less this stack's.", "check_against_measurements": "This method missed its check: for six elements, differences between mean shifts were 0.32 V off, where 0.25 was allowed and predicting no change gives 0.44. That supports a large change's direction, and not its size. The other quantities are unchecked. Measured with Ti alone, in other stacks: about +0.25 V for 1 nm of its oxide (Maeng et al., Applied Physics Letters 96, 082905, 2010).", "limits": "There is no silicon channel, gate metal or fixed charge, and the layer was put at the interface by hand. The potentials have no explicit long-range electrostatics. PET-MAD's energies favour large dipoles more than r²SCAN's do, so it probably exaggerates differences between layers. The slab's free faces can set its gap. The melt's height is fixed by an assumed volume for each oxide, which the added thickness mostly repeats.", "note": "This is one small glass. Its step scatters from glass to glass by 0.6 to 1.2 V, depending on the layer, so only the mean of many is a prediction. A state's shares are as the DFT code divides it among the atoms, and another division would give other shares.", "zero_of_the_shifts": "The blank only adds HfO₂ to HfO₂, which should shift nothing, yet its vacuum step lies 0.26 ± 0.05 V from that of the stack with no layer, for an unknown cause. So the zero of these shifts is unsure by about that much, and those from the blank were mostly more negative than the measured ones. This layer's mean shift is negative from the blank and positive from the stack with no layer, so the calculation doesn't show which way it moves a threshold.", "threshold_shift_of_all_cells_V": {"mean": -0.209, "standard_error": 0.064, "cells": 125, "mean_from_the_stack_with_no_layer": 0.057}, "r2SCAN": {"vacuum_step_hafnia_less_silica_eV": -1.376, "slab_gap_eV": 2.466, "highest_filled_state_shares": {"O": 0.95, "Si": 0.03, "Hf": 0.0, "Mg": 0.02, "Ti": 0.0}, "lowest_empty_state_shares": {"O": 0.2, "Si": 0.01, "Hf": 0.04, "Mg": 0.0, "Ti": 0.76}, "threshold_shift_V": 0.41, "largest_force_left_eV_per_angstrom": 0.043, "dopants": {"Mg": {"effective_coordination_number": 3.54, "oxygen_bond_angstrom": 1.946, "share_of_its_oxygens_on_Si": 0.62, "share_of_its_oxygens_on_Hf": 0.0}, "Ti": {"effective_coordination_number": 4.27, "oxygen_bond_angstrom": 1.86, "share_of_its_oxygens_on_Si": 0.5, "share_of_its_oxygens_on_Hf": 0.42}}, "Si_O_Si_bridges": 38, "oxygens_on_one_Si": 20, "O_O_bonds": 0}, "HSE06_on_that_structure": {"vacuum_step_hafnia_less_silica_eV": -1.509, "slab_gap_eV": 3.764}, "structure_from_the_learned_potentials": {"cell_angstrom": [10.5, 10.5, 29.0], "elements": "O Si Si Si O O O Si O O O O O O O Si O O Si Si O O Si O O Si O O Si O Si O Si O Si O O O Si O O O O O Si Si O O O Si O O O O Si O O Si O O O O O Si O Si O Si Si Si O O O O Hf O O O Hf Hf O Hf O Hf Hf O O Hf O O O O Hf O O O O Hf Hf O O O Hf O O Hf O O O O Hf O Hf Hf O O Hf Hf Hf O O O O O O O O O Hf O O Hf Hf Hf Hf O O O O Hf O O O O O O O O Mg O O O O Ti Mg O O Ti Ti Ti Ti Ti O O O O", "tags": "0001010110010101001110110111000101111000000100001001010101111010110001011212121111122222121211121222222211212221121212112122121111212212112221111111111111111111111111", "positions_angstrom": [[7.743, 0.365, 5.73], [9.655, 6.299, 8.348], [7.18, 1.645, 6.605], [9.891, 6.117, 11.413], [1.966, 5.513, 5.932], [2.086, 7.086, 10.157], [10.245, 7.582, 7.563], [2.054, 8.718, 10.339], [8.702, 9.289, 12.015], [6.762, 8.245, 5.535], [7.498, 1.3, 8.183], [9.759, 0.281, 15.867], [8.402, 5.485, 7.698], [6.713, 10.4, 15.859], [0.429, 5.288, 8.27], [6.056, 8.921, 15.969], [3.124, 0.401, 6.956], [3.268, 7.054, 7.694], [10.246, 8.931, 12.259], [2.149, 5.508, 10.677], [5.72, 5.426, 12.404], [9.973, 4.476, 5.978], [4.712, 6.367, 11.496], [5.011, 7.816, 12.1], [5.882, 6.712, 7.523], [9.448, 3.192, 15.183], [7.096, 10.123, 10.262], [10.133, 3.116, 9.598], [1.796, 0.036, 7.826], [5.55, 1.588, 6.405], [4.544, 6.226, 8.281], [0.589, 9.177, 10.899], [3.195, 3.532, 8.373], [9.411, 6.633, 9.914], [0.035, 0.696, 14.498], [1.532, 1.288, 14.701], [9.704, 2.074, 14.051], [1.057, 1.199, 8.721], [6.973, 10.341, 8.732], [4.412, 6.795, 5.396], [4.245, 4.676, 7.898], [9.366, 8.758, 5.544], [4.045, 2.17, 8.481], [3.298, 5.639, 11.826], [7.913, 9.271, 6.124], [8.308, 4.665, 6.301], [7.144, 5.593, 5.497], [2.264, 9.379, 8.872], [8.851, 5.949, 17.286], [2.872, 6.86, 6.116], [5.365, 10.351, 8.374], [4.873, 6.377, 9.869], [7.734, 9.245, 7.773], [3.093, 9.417, 11.368], [6.051, 6.814, 5.911], [2.631, 4.249, 9.747], [7.751, 3.126, 6.275], [8.111, 0.144, 11.421], [10.24, 7.328, 12.458], [1.347, 1.636, 11.302], [8.984, 4.697, 14.773], [1.903, 3.441, 7.361], [7.019, 3.565, 10.434], [0.908, 4.65, 6.838], [0.716, 5.197, 11.315], [2.515, 6.896, 14.885], [0.64, 10.018, 6.855], [0.274, 8.526, 6.364], [4.538, 0.976, 7.523], [0.337, 1.787, 10.105], [1.712, 7.989, 5.726], [7.188, 0.869, 12.494], [8.428, 2.646, 16.345], [2.206, 5.732, 21.783], [10.262, 2.295, 19.49], [10.179, 2.237, 21.576], [7.226, 7.739, 15.985], [2.207, 9.233, 21.786], [5.254, 2.164, 19.477], [5.013, 5.613, 19.509], [3.265, 0.6, 16.694], [9.958, 5.732, 19.355], [0.744, 9.231, 17.958], [3.673, 9.232, 23.183], [6.337, 0.489, 22.081], [7.452, 2.24, 21.784], [4.925, 5.738, 21.599], [6.337, 7.486, 22.082], [1.33, 2.176, 18.216], [4.968, 0.486, 23.556], [9.083, 0.82, 18.861], [7.783, 3.989, 23.6], [9.816, 9.25, 19.363], [6.252, 3.99, 19.943], [6.447, 5.864, 18.141], [7.45, 9.238, 21.786], [3.264, 5.99, 18.631], [3.673, 2.231, 23.183], [8.93, 2.237, 23.164], [10.222, 7.487, 23.531], [7.781, 0.49, 23.599], [10.178, 5.736, 21.576], [3.672, 5.732, 23.181], [4.924, 9.237, 21.6], [0.778, 7.406, 19.882], [2.19, 0.256, 18.344], [2.525, 7.481, 23.6], [8.305, 9.197, 17.93], [2.525, 3.982, 23.599], [4.968, 7.483, 23.556], [1.093, 0.482, 22.064], [2.961, 3.406, 16.414], [2.011, 7.515, 18.14], [1.093, 3.982, 22.061], [3.14, 8.914, 18.981], [2.524, 0.481, 23.604], [7.312, 4.01, 17.574], [8.93, 5.736, 23.164], [2.229, 4.078, 18.106], [3.829, 0.739, 19.376], [10.223, 3.984, 23.532], [8.771, 7.37, 19.448], [10.22, 0.486, 23.532], [4.968, 3.985, 23.558], [5.774, 7.512, 19.988], [4.926, 2.239, 21.6], [6.256, 0.393, 19.989], [0.16, 9.942, 13.475], [5.041, 9.345, 19.427], [3.882, 3.652, 19.137], [2.207, 2.23, 21.785], [5.147, 4.477, 14.398], [1.092, 7.483, 22.061], [8.928, 9.236, 23.164], [8.154, 0.613, 16.989], [7.452, 5.737, 21.784], [0.825, 5.719, 17.748], [8.991, 3.881, 18.988], [7.783, 7.486, 23.598], [6.337, 3.988, 22.082], [10.178, 9.236, 21.576], [0.921, 4.114, 19.907], [0.822, 0.408, 19.991], [4.706, 1.988, 11.493], [5.009, 8.64, 14.801], [4.179, 0.267, 13.348], [9.236, 1.029, 10.596], [4.364, 2.641, 14.315], [3.045, 0.892, 11.663], [2.567, 8.014, 13.712], [3.648, 5.752, 14.699], [8.703, 5.251, 12.04], [0.25, 3.726, 16.084], [7.177, 4.306, 11.963], [8.357, 2.599, 9.553], [6.608, 3.276, 13.378], [5.63, 8.763, 17.576], [3.061, 1.871, 15.454], [4.054, 8.919, 13.195], [7.593, 7.381, 17.724], [10.226, 5.488, 15.921], [5.525, 1.624, 12.921], [6.538, 2.183, 17.93], [2.649, 7.631, 16.318], [0.971, 6.303, 14.946], [6.189, 4.417, 16.003]]}, "structure_after_r2SCAN": {"cell_angstrom": [10.5, 10.5, 29.0], "elements": "O Si Si Si O O O Si O O O O O O O Si O O Si Si O O Si O O Si O O Si O Si O Si O Si O O O Si O O O O O Si Si O O O Si O O O O Si O O Si O O O O O Si O Si O Si Si Si O O O O Hf O O O Hf Hf O Hf O Hf Hf O O Hf O O O O Hf O O O O Hf Hf O O O Hf O O Hf O O O O Hf O Hf Hf O O Hf Hf Hf O O O O O O O O O Hf O O Hf Hf Hf Hf O O O O Hf O O O O O O O O Mg O O O O Ti Mg O O Ti Ti Ti Ti Ti O O O O", "tags": "0001010110010101001110110111000101111000000100001001010101111010110001011212121111122222121211121222222211212221121212112122121111212212112221111111111111111111111111", "positions_angstrom": [[7.743, 0.365, 5.73], [9.655, 6.299, 8.348], [7.18, 1.645, 6.605], [9.901, 5.979, 11.375], [1.966, 5.513, 5.932], [2.15, 7.04, 10.124], [10.245, 7.582, 7.563], [2.08, 8.668, 10.323], [8.747, 9.214, 11.99], [6.762, 8.245, 5.535], [7.498, 1.3, 8.183], [9.981, 0.002, 15.856], [8.402, 5.485, 7.698], [6.926, 9.981, 15.758], [0.429, 5.288, 8.27], [6.229, 8.522, 15.858], [3.124, 0.401, 6.956], [3.268, 7.054, 7.694], [10.259, 8.749, 12.216], [2.196, 5.481, 10.675], [5.78, 5.365, 12.362], [9.973, 4.476, 5.978], [4.764, 6.31, 11.482], [5.079, 7.78, 12.033], [5.882, 6.712, 7.523], [9.592, 2.833, 15.068], [7.116, 10.087, 10.256], [10.152, 3.106, 9.647], [1.796, 0.036, 7.826], [5.55, 1.588, 6.405], [4.544, 6.226, 8.281], [0.585, 9.024, 10.858], [3.195, 3.532, 8.373], [9.41, 6.588, 9.92], [0.178, 0.392, 14.447], [1.67, 1.022, 14.533], [9.804, 1.706, 13.94], [1.057, 1.199, 8.721], [6.973, 10.341, 8.732], [4.412, 6.795, 5.396], [4.245, 4.676, 7.898], [9.366, 8.758, 5.544], [4.045, 2.17, 8.481], [3.345, 5.604, 11.822], [7.913, 9.271, 6.124], [8.308, 4.665, 6.301], [7.144, 5.593, 5.497], [2.264, 9.379, 8.872], [9.043, 5.517, 17.158], [2.872, 6.86, 6.116], [5.365, 10.351, 8.374], [4.91, 6.338, 9.859], [7.734, 9.245, 7.773], [3.083, 9.346, 11.407], [6.051, 6.814, 5.911], [2.654, 4.213, 9.759], [7.751, 3.126, 6.275], [8.163, 0.071, 11.402], [10.182, 7.164, 12.454], [1.334, 1.55, 11.32], [9.166, 4.34, 14.643], [1.903, 3.441, 7.361], [6.95, 3.491, 10.284], [0.908, 4.65, 6.838], [0.769, 5.141, 11.297], [2.639, 6.624, 14.798], [0.64, 10.018, 6.855], [0.274, 8.526, 6.364], [4.538, 0.976, 7.523], [0.342, 1.756, 10.118], [1.712, 7.989, 5.726], [7.248, 0.733, 12.526], [8.578, 2.288, 16.232], [2.386, 5.252, 21.642], [10.468, 1.836, 19.356], [10.359, 1.756, 21.435], [7.352, 7.297, 15.83], [2.387, 8.752, 21.644], [5.436, 1.692, 19.332], [5.199, 5.158, 19.362], [3.358, 0.061, 16.447], [10.16, 5.278, 19.224], [0.899, 8.756, 17.838], [3.852, 8.751, 23.042], [6.517, 0.008, 21.94], [7.632, 1.759, 21.643], [5.104, 5.257, 21.458], [6.517, 7.006, 21.94], [1.505, 1.705, 18.067], [5.147, 0.005, 23.415], [9.239, 0.364, 18.78], [7.963, 3.508, 23.459], [9.985, 8.823, 19.221], [6.452, 3.523, 19.772], [6.678, 5.451, 18.057], [7.629, 8.757, 21.645], [3.502, 5.53, 18.4], [3.852, 1.75, 23.042], [9.109, 1.756, 23.023], [10.402, 7.006, 23.39], [7.961, 0.009, 23.458], [10.358, 5.255, 21.435], [3.851, 5.251, 23.04], [5.104, 8.756, 21.459], [0.992, 6.903, 19.77], [2.351, -0.216, 18.137], [2.704, 7.0, 23.458], [8.497, 8.762, 17.76], [2.704, 3.501, 23.458], [5.148, 7.002, 23.415], [1.273, 0.001, 21.923], [3.194, 2.848, 16.312], [2.2, 7.044, 18.044], [1.272, 3.501, 21.92], [3.296, 8.466, 18.882], [2.704, 0.0, 23.463], [7.485, 3.58, 17.515], [9.109, 5.255, 23.022], [2.443, 3.593, 17.93], [4.029, 0.291, 19.105], [10.403, 3.503, 23.391], [8.977, 6.931, 19.304], [10.4, 0.006, 23.39], [5.148, 3.504, 23.416], [5.935, 7.049, 19.864], [5.105, 1.758, 21.459], [6.423, -0.078, 19.858], [0.292, 9.62, 13.471], [5.198, 8.881, 19.298], [4.072, 3.201, 19.016], [2.387, 1.75, 21.644], [5.306, 4.27, 14.366], [1.272, 7.002, 21.92], [9.108, 8.755, 23.023], [8.3, 0.254, 16.919], [7.631, 5.256, 21.643], [1.022, 5.261, 17.61], [9.197, 3.431, 18.863], [7.962, 7.006, 23.457], [6.517, 3.507, 21.941], [10.358, 8.756, 21.435], [1.12, 3.637, 19.768], [1.013, -0.052, 19.846], [4.734, 1.692, 11.424], [5.12, 8.353, 14.722], [4.176, 0.163, 13.519], [9.256, 0.978, 10.572], [4.452, 2.52, 14.149], [2.994, 0.793, 11.746], [2.677, 7.764, 13.639], [3.802, 5.515, 14.668], [8.745, 5.041, 11.946], [0.42, 3.33, 15.942], [7.166, 4.213, 11.818], [8.386, 2.579, 9.506], [6.678, 3.141, 13.22], [5.808, 8.336, 17.457], [3.29, 1.358, 15.21], [4.103, 8.773, 13.198], [7.8, 6.957, 17.572], [10.416, 5.105, 15.794], [5.573, 1.474, 12.866], [6.759, 1.698, 17.81], [2.746, 7.362, 16.221], [1.137, 5.95, 14.805], [6.305, 3.997, 15.98]]}, "run_times": ["melt and quench of 2 cells with the learned potential PET-MAD, 64 runs (166 atoms): 2,293 to 5,733 s each on 4 vCPUs (AMD EPYC, Intel Xeon).", "r²SCAN relaxation, 127 runs (166 atoms): 90 to 1,188 s each on 16 vCPUs (AMD EPYC, Intel Xeon).", "HSE06 single point, 4 runs (166 atoms): 429 to 590 s each on 16 vCPUs (AMD EPYC)."]}